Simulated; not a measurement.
{"title": "Dissociative adsorption, on bare Co(0001): Pt(MeCp)Me₃ dissociates at its bond to Me", "sort": "dissociative adsorption", "process": "Steps of this sort occur in chemical vapour and atomic layer deposition. These molecules and this surface are one of many combinations that were calculated for comparison, and need not be a working process.", "equation": "Pt(MeCp)Me₃ → Pt(MeCp)Me₂* + Me*", "notation": "A star marks what is bound to the surface. MeCp is methylcyclopentadienyl and Me is methyl.", "surface": "bare Co(0001)", "molecules": ["Pt(MeCp)Me₃, trimethyl(methylcyclopentadienyl)platinum"], "series": [{"series": "on several surfaces: Pt(MeCp)Me₃ dissociates at its bond to Me", "what_changes": "the surface", "here": "bare Co(0001)"}], "method": {"slab": "The slab was cut from the bulk crystal, with 4 atomic layers. The lowest 2 are held at the bulk's places. The cell has r²SCAN+rVV10's own lattice constants. For this record DFT relaxed all but the 32 held atoms of the slab's 64 (Co₆₄), in a periodic cell of 9.85 by 9.85 Å at 120° (0.84 nm²) that is 27.5 Å high.", "dft": "Plane-wave PAW DFT in our DFT code, with a cutoff of 570 eV (around which the plane waves fade out), a 3×3 mesh of k-points shifted from Γ by 0.5 and 0.5 of a step, Gaussian smearing of 0.2 eV and a dipole correction. Each gas is one molecule in a box, at the same cutoff. Structures were converged on r²SCAN+rVV10's own forces, to 0.03 eV/Å unless a doubt says otherwise, by our optimiser, in which a learned potential only chooses the next point. Each energy is then a single point with a search for lower electronic states, magnetic ones included. That search keeps the metal's magnetic order.", "search": "Paths were searched with the potential PET-OMat (PET-OMat-S 1.0, learned from PBE with spin), with D3(BJ) added. From 6 choices of reacting atoms it relaxed 224 poses with the bonds half made, tried to climb from 35 of them to saddles, and drove the bonds from 20 other starts, and found 13 paths, repeats included. The choices were of these sorts: over one Co atom; with the molecule's Pt brought to a Co atom bonded to nine Co, and its C to a Co atom bonded to nine Co; with only the ligand brought to a Co atom bonded to nine Co. A second learned potential made 171 further searches for saddles and relaxed 200 poses of the adsorbed gas. 6 of the lowest paths were then tried in DFT. The record gives one that runs downhill from the gas if there is one, and otherwise the lowest, preferring those without side reactions. Each saddle has a negative curvature in DFT, and was followed down on both sides. A lower path, or another reaction altogether, may exist. Any barrier between the gas and the path's start wasn't searched for in DFT. For the adsorbed gas, DFT also began from a like step's form, with this step's elements put in and relaxed on a learned potential.", "zero_point_terms": "They are harmonic, from the vibrations of 7 atoms at and around the reacting bonds, with all the others held. Each is for r²SCAN+rVV10's own states, and needn't suit a method whose value is between others. None is given for a value whose free molecule isn't wholly among those atoms.", "warnings": "The optimiser's points go through the program's interface for dynamics, which can warn of a trajectory's energy whenever the search jumps to an unrelated structure. A real change of electronic state at a given structure shows against its single point, and is then listed as a doubt."}, "known_errors": ["This sort of step missed our check against measurements. Against 10 barriers from the gas to the dissociation of H₂, CH₄ and NH₃ on elemental metals, derived from experiments, r²SCAN+rVV10 was off by 0.34 eV on average (55% of their mean size), and too low in 9. Of 24 differences over 0.3 eV between those cases, r²SCAN+rVV10 had the right sign in 24, and was off by 0.26 eV (35%) on average. Most of the references are for a rigid face, where ours relaxes. That of H₂ on Ru is on the way in from the gas, where ours is a later saddle. No precursor was checked.", "In 97 random steps of this kind, searched with one potential, a second search with twice the tries found a path more than 0.1 eV lower, or one with no barrier, in 16, where barriers averaged 0.9 eV. Three slower ones hadn't ended, and neither search can find a mechanism that wasn't among its routes.", "On our structures, mostly of non-metals, VASP's single points repeated 133 of r²SCAN+rVV10's barriers to 0.008 eV on average (1% of their mean size), and 159 reaction energies to 0.012 eV (1%). A finer k-mesh moved such values by under 0.01 eV on average (under 1%), and by 0.17 eV at most.", "Energies are electronic ones, extrapolated to no smearing, with no zero-point, thermal or entropy terms and no spin–orbit coupling. They hold for this slab and coverage, and the slab's size wasn't varied for this case."], "doubts": ["Some of these results are doubtful; see the notes after them."], "reacting_bonds": {"site_and_mechanism": "with the molecule's Pt brought to a Co atom bonded to nine Co, and its C to a Co atom bonded to nine Co (as the search began, since a pair that it drew together doesn't meet on the path)", "bonds_to_break": ["Pt65–C79"], "pairs_that_the_search_drew_together": ["Pt65–Co52", "C79–Co64"]}, "outcome": "One saddle was found on the path.", "values": [{"quantity": "barrier", "definition": "The energy of the saddle less that of the adsorbed complex. The path itself starts 0.21 eV above the latter, and no barrier between those two was calculated. In RPBE, another of the path's saddles or minima gives a larger value, which is the one given.", "eV": {"r²SCAN+rVV10": 0.57, "rev-vdW-DF2": 0.61, "RPBE": 0.57}, "agreement": "The slab's 2 methods with dispersion span 0.04 eV, or 7% of r²SCAN+rVV10's value.", "zero_point_term_to_add_eV": {"r²SCAN+rVV10": -0.09}}, {"quantity": "saddle's energy from the gas", "definition": "The energy of the saddle less that of the reactants apart. It's negative where the saddle lies below the gas's level.", "eV": {"r²SCAN+rVV10": -0.57, "rev-vdW-DF2": -0.35, "RPBE": 1.07}}, {"quantity": "reverse barrier", "definition": "The energy of the saddle less that of the path's end.", "eV": {"r²SCAN+rVV10": 0.24, "rev-vdW-DF2": 0.12, "RPBE": 0.21}, "agreement": "The slab's 2 methods with dispersion span 0.12 eV, or 50% of r²SCAN+rVV10's value.", "zero_point_term_to_add_eV": {"r²SCAN+rVV10": -0.01}}, {"quantity": "largest rise", "definition": "Each method's own largest rise from one state to a later one, between the reactants and the products, among the states that it calculated. In r²SCAN+rVV10 it's from the adsorbed complex to the saddle.", "eV": {"r²SCAN+rVV10": 0.57, "rev-vdW-DF2": 0.61, "RPBE": 1.07}, "agreement": "The slab's 2 methods with dispersion span 0.04 eV, or 7% of r²SCAN+rVV10's value.", "zero_point_term_to_add_eV": {"r²SCAN+rVV10": -0.09}}, {"quantity": "adsorption energy", "definition": "The energy of the adsorbed complex less that of the reactants apart. It's negative where the gas binds, before it reacts. Places near the reacting sites were searched, and DFT also began from the lowest pose of a separate search over the whole face.", "eV": {"r²SCAN+rVV10": -1.14, "rev-vdW-DF2": -0.96, "RPBE": 0.63}}, {"quantity": "reaction energy", "definition": "The energy of the path's end less that of the reactants apart. It's negative where the step releases energy. The product is the minimum in which this path ends, and may not be the lowest.", "eV": {"r²SCAN+rVV10": -0.81, "rev-vdW-DF2": -0.47, "RPBE": 0.86}}, {"quantity": "reaction energy to the lowest product found", "definition": "The same equation's energy, to the lowest product of a separate search over sites and conformers, which a learned potential proposed and DFT relaxed. No path to that product was calculated. This case's series take this value. Its route or site, before it relaxed: with only the ligand brought to a Co atom bonded to nine Co. In it C83 is bonded to H84, H86, H85, Co56, Co52 and Co53.", "eV": {"r²SCAN+rVV10": -2.05, "rev-vdW-DF2": -1.6, "RPBE": 0.42}}], "notes": ["No rate is given, since the barrier or the vibrations that were calculated don't support one."], "states": {"about": "All of these are r²SCAN+rVV10's, unless a key names another method. An atom's number is its place in the cell, and a bonded neighbour is any atom within about 1.3 times the sum of the covalent radii, which at a saddle can be a mere contact. Energies count from the surface before the step, with any arriving gas far away. An imaginary wavenumber is from DFT's curvature along a direction that the optimiser's model gave, so its size is a lower limit. Stiff vibrations are the harmonic ones above 1300 cm⁻¹, of the atoms around the reacting bonds alone. Atoms' moments are Hirshfeld's. Where a molecule has no bound empty level, its LUMO is a state of its box. A d band's centre is taken from 10 eV below the Fermi level to 5 eV above. The dipole is the whole cell's, and is positive where its positive end is on top.", "in_order": [{"state": "the surface before the step", "is": "a minimum", "bonded_neighbours_Å": {"Co52": "9 Co at 2.39 to 2.46", "Co64": "9 Co at 2.39 to 2.46"}, "bader_charges_e": {"Co52": -0.02, "Co64": -0.02}, "moments_muB": {"cell": 114.56, "Co52": 1.8, "Co64": 1.8}, "work_function_eV": 5.11, "d_band_centres_from_the_fermi_level_eV": {"Co52": -1.72, "Co64": -1.72}, "cell's_moment_by_method_muB": {"r²SCAN+rVV10": 114.6, "rev-vdW-DF2": 106.6, "RPBE": 107.5}, "dipole_e_Å": 0.02}, {"state": "the arriving gas", "is": "a molecule of PtC₉H₁₆", "lengths_Å": {"Pt65–C79": 2.06}, "stiff_vibrations_per_cm": [1455, 1467, 3013, 3096, 3114], "bonded_neighbours_Å": {"Pt65": "8 C at 2.06 to 2.35", "C79": "H81 1.09, H82 1.09, H80 1.09, Pt65 2.06"}, "bader_charges_e": {"Pt65": 0.55, "C79": -0.07}, "homo_lumo_gap_eV": {"r²SCAN+rVV10": 4.37}}, {"state": "the adsorbed complex", "is": "a minimum off the path, the lowest that was found with the gas whole, which may lie at another site", "energy_eV": -1.14, "lengths_Å": {"Pt65–C79": 2.04, "C71–Co54": 2.24, "C70–Co53": 2.25}, "stiff_vibrations_per_cm": [1452, 1464, 3014, 3106, 3122], "bonded_neighbours_Å": {"Co53": "C70 2.25, 9 Co at 2.41 to 2.50", "Co54": "C71 2.24, C70 2.34, 9 Co at 2.44 to 2.51", "Pt65": "C79 2.04, C87 2.05, C83 2.06, C66 2.32, C67 2.33, C69 2.40, C71 2.40", "C70": "H77 1.12, C71 1.47, C69 1.47, Co53 2.25, Co54 2.34, Co58 2.35", "C71": "H78 1.08, C66 1.44, C70 1.47, Co54 2.24, Pt65 2.40", "C79": "H81 1.09, H82 1.09, H80 1.09, Pt65 2.04"}, "bader_charges_e": {"Co53": 0.03, "Co54": 0.09, "Pt65": 0.54, "C70": -0.24, "C71": -0.21, "C79": -0.06, "sum over the atoms from the gas": -0.16}, "moments_muB": {"cell": 114.47, "Co53": 1.69, "Co54": 1.66, "Pt65": 0.01, "C70": -0.02, "C71": -0.03, "C79": 0.01}, "work_function_eV": 3.72, "dipole_e_Å": 0.67, "other_bonds_since_the_reactants": "Co53–C70, Co54–C70, Co54–C71, Co58–C69 and Co58–C70 formed"}, {"state": "the path's start", "is": "a minimum", "energy_eV": -0.93, "lengths_Å": {"Pt65–C79": 2.05, "Pt65–Co52": 4.49, "C79–Co64": 2.87}, "stiff_vibrations_per_cm": [1414, 1428, 2730, 3036, 3098], "bonded_neighbours_Å": {"Co52": "9 Co at 2.38 to 2.48", "Co64": "9 Co at 2.41 to 2.49", "Pt65": "8 C at 2.05 to 2.35", "C79": "H81 1.09, H80 1.09, H82 1.12, Pt65 2.05"}, "bader_charges_e": {"Co52": -0.02, "Co64": 0.03, "Pt65": 0.56, "C79": -0.11, "sum over the atoms from the gas": -0.02}, "moments_muB": {"cell": 114.58, "Co52": 1.81, "Co64": 1.78, "Pt65": 0.0, "C79": 0.0}, "work_function_eV": 3.87, "dipole_e_Å": 0.6}, {"state": "the saddle", "is": "a saddle", "energy_eV": -0.57, "lengths_Å": {"Pt65–C79": 2.63, "Pt65–Co52": 5.11, "C79–Co64": 2.15}, "imaginary_wavenumber_per_cm": 29, "stiff_vibrations_per_cm": [1344, 2587, 2849, 2956], "bonded_neighbours_Å": {"Co52": "9 Co at 2.39 to 2.46", "Co64": "C79 2.15, 9 Co at 2.41 to 2.49", "Pt65": "C87 2.06, C83 2.06, C70 2.22, C71 2.26, C69 2.33, C66 2.36, C67 2.43", "C79": "H80 1.10, H81 1.11, H82 1.13, Co64 2.15, Co60 2.16, Co61 2.21"}, "bader_charges_e": {"Co52": -0.04, "Co64": 0.08, "Pt65": 0.48, "C79": -0.46, "sum over the atoms from the gas": -0.21}, "moments_muB": {"cell": 114.57, "Co52": 1.81, "Co64": 1.67, "Pt65": 0.01, "C79": 0.0}, "work_function_eV": 3.37, "dipole_e_Å": 0.83, "other_bonds_since_the_reactants": "Co60–C79 and Co61–C79 formed"}, {"state": "the path's end", "is": "a minimum", "energy_eV": -0.81, "lengths_Å": {"Pt65–C79": 3.64, "Pt65–Co52": 5.11, "C79–Co64": 2.16}, "stiff_vibrations_per_cm": [1347, 1353, 2814, 2878, 2905], "bonded_neighbours_Å": {"Co52": "9 Co at 2.38 to 2.47", "Co64": "C79 2.16, 9 Co at 2.42 to 2.50", "Pt65": "C87 2.03, C83 2.05, C70 2.28, C71 2.30, C69 2.32, C66 2.34, C67 2.39", "C79": "H80 1.11, H81 1.11, H82 1.11, Co61 2.15, Co60 2.15, Co64 2.16"}, "bader_charges_e": {"Co52": -0.04, "Co64": 0.12, "Pt65": 0.42, "C79": -0.49, "sum over the atoms from the gas": -0.43}, "moments_muB": {"cell": 113.64, "Co52": 1.8, "Co64": 1.75, "Pt65": -0.46, "C79": 0.01}, "work_function_eV": 3.85, "dipole_e_Å": 0.61, "other_bonds_since_the_reactants": "Co60–C79 and Co61–C79 formed"}]}, "structures": {"about": "Positions in Å of the reacting groups and the atoms that hold them, with the vacuum along +z. The slab is periodic in its plane, so two bonded atoms may be printed a cell apart. The minima and saddles are r²SCAN+rVV10's.", "the path's start": "Co52 -2.45 7.12 11.97; Co60 -7.41 7.12 11.98; Co61 -6.17 9.26 11.98; Co64 -4.94 7.13 12.04; Pt65 -3.76 6.29 16.19; C66 -1.57 7.05 15.92; C67 -2.34 8.14 16.42; C68 -2.56 9.44 15.72; C69 -2.85 7.77 17.70; C70 -2.36 6.46 18.01; C71 -1.58 6.02 16.92; H72 -1.06 7.02 14.97; H73 -3.50 9.91 16.02; H74 -2.58 9.30 14.63; H75 -1.75 10.13 15.93; H76 -3.45 8.40 18.34; H77 -2.56 5.91 18.91; H78 -1.08 5.06 16.84; C79 -5.08 7.19 14.91; H80 -5.44 8.14 15.31; H81 -5.93 6.56 14.65; H82 -4.48 7.43 14.00; C83 -5.42 5.48 17.11; H84 -5.85 6.22 17.78; H85 -5.11 4.60 17.68; H86 -6.18 5.18 16.38; C87 -3.90 4.68 14.92; H88 -3.54 3.76 15.38; H89 -4.93 4.52 14.57; H90 -3.24 4.91 14.06", "the saddle": "Co52 -2.47 7.11 11.98; Co60 -7.41 7.11 12.04; Co61 -6.16 9.26 12.05; Co64 -4.92 7.11 12.03; Pt65 -5.50 6.92 16.09; C66 -3.22 7.53 16.14; C67 -3.94 8.76 16.38; C68 -3.85 9.98 15.55; C69 -4.73 8.57 17.54; C70 -4.50 7.24 18.04; C71 -3.54 6.61 17.17; H72 -2.56 7.35 15.31; H73 -4.62 10.71 15.81; H74 -3.94 9.75 14.48; H75 -2.87 10.46 15.66; H76 -5.38 9.30 17.98; H77 -4.91 6.81 18.94; H78 -3.16 5.61 17.27; C79 -6.14 7.76 13.67; H80 -6.13 8.77 14.11; H81 -7.06 7.21 13.98; H82 -5.20 7.18 13.90; C83 -7.54 6.91 16.43; H84 -7.93 7.92 16.29; H85 -7.73 6.59 17.45; H86 -8.06 6.23 15.75; C87 -5.79 5.05 15.30; H88 -6.24 4.37 16.02; H89 -6.46 5.10 14.43; H90 -4.82 4.64 14.97", "the path's end": "Co52 -2.47 7.11 11.97; Co60 -7.41 7.12 12.05; Co61 -6.16 9.26 12.05; Co64 -4.92 7.12 12.04; Pt65 -4.87 5.58 16.21; C66 -2.61 5.93 15.72; C67 -3.07 7.14 16.34; C68 -3.06 8.49 15.73; C69 -3.52 6.80 17.64; C70 -3.30 5.40 17.85; C71 -2.73 4.87 16.64; H72 -2.22 5.85 14.71; H73 -3.81 9.15 16.17; H74 -3.22 8.45 14.65; H75 -2.07 8.96 15.87; H76 -3.94 7.48 18.36; H77 -3.52 4.85 18.74; H78 -2.46 3.84 16.47; C79 -6.17 7.83 13.65; H80 -6.14 8.85 14.10; H81 -7.06 7.34 14.08; H82 -5.31 7.29 14.10; C83 -6.79 6.05 16.77; H84 -6.84 7.11 17.02; H85 -7.05 5.47 17.66; H86 -7.53 5.82 16.00; C87 -5.73 4.32 14.86; H88 -6.53 3.70 15.27; H89 -6.22 4.96 14.08; H90 -4.97 3.68 14.39"}, "notes_on_the_results": {"doubts": ["In the saddle the molecule comes within 2.9 Å of its periodic image, so the values are those of a crowded layer."]}, "run_times": ["search for the step's paths with the learned potential PET-OMat and D3(BJ) (90 atoms): 4,217 s on 16 vCPUs (Intel Xeon).", "first guesses at the step's saddles with the learned potential PET-OMat and D3(BJ) (90 atoms): 399 s on 16 vCPUs (AMD EPYC).", "searches for saddles and their ends with a learned potential, and not DFT, 3 runs (90 atoms): 42 to 510 s each on one shared H100.", "turning groups about their bonds, with no energies: 3 s on 4 vCPUs (Intel Xeon).", "relaxations with a learned potential, and not DFT, 2 runs (90 atoms): 33 to 50 s each on one shared H100.", "checks of the proposed structures with the learned potential PET-OMat and D3(BJ), 2 runs (90 atoms): 21 to 136 s each on 8 vCPUs (AMD EPYC, Intel Xeon).", "r²SCAN+rVV10 relaxation in our DFT code, with the learned potential PET-OMat choosing the steps, 11 runs (64 to 90 atoms): 838 to 7,944 s each on 16 vCPUs (AMD EPYC, AMD EPYC 9755, Intel Xeon, Intel Xeon 6975P-C).", "r²SCAN+rVV10 single point in our DFT code, with a search for lower electronic states, 14 runs (64 to 90 atoms): 425 to 1,375 s each on 16 vCPUs (AMD EPYC, AMD EPYC 9755, Intel Xeon, Intel Xeon 6975P-C).", "r²SCAN+rVV10 relaxation of a molecule in our DFT code, with the learned potential PET-MAD choosing the steps (26 atoms): 58 s on 8 vCPUs (AMD EPYC).", "r²SCAN+rVV10 single point of a molecule in our DFT code, with a search for lower electronic states (26 atoms): 50 s on 8 vCPUs (AMD EPYC).", "r²SCAN+rVV10 search for saddles and their ends in our DFT code, with the learned potential PET-OMat choosing the steps, 3 runs (90 atoms): 4,795 to 58,794 s each on 16 vCPUs (AMD EPYC, Intel Xeon).", "search for the lowest product with the learned potential PET-OMat and D3(BJ) (90 atoms): 452 s on 16 vCPUs (AMD EPYC).", "rev-vdW-DF2 single point in our DFT code, with a search for lower electronic states, 2 runs (64 to 90 atoms): 252 to 336 s each on 16 vCPUs (AMD EPYC).", "RPBE single point in our DFT code, with a search for lower electronic states, 2 runs (64 to 90 atoms): 249 to 310 s each on 16 vCPUs (AMD EPYC, Intel Xeon).", "rev-vdW-DF2 single point of a molecule in our DFT code, with a search for lower electronic states (26 atoms): 46 s on 8 vCPUs (AMD EPYC).", "RPBE single point of a molecule in our DFT code, with a search for lower electronic states (26 atoms): 22 s on 8 vCPUs (AMD EPYC).", "rev-vdW-DF2 single points on 4 structures in our DFT code, with a search for lower electronic states (90 atoms): 2,215 s on 16 vCPUs (AMD EPYC 9755).", "RPBE single points on 4 structures in our DFT code, with a search for lower electronic states (90 atoms): 2,404 s on 16 vCPUs (AMD EPYC 9755).", "r²SCAN+rVV10 force constants by finite differences in our DFT code, 5 runs (64 to 90 atoms): 762 to 7,230 s each on 16 vCPUs (AMD EPYC, AMD EPYC 9755, Intel Xeon).", "r²SCAN+rVV10 force constants by finite differences in our DFT code (26 atoms): 620 s on 8 vCPUs (AMD EPYC 9755).", "search for paths from the adsorbed complex with the learned potential PET-OMat and D3(BJ) (90 atoms): 1,308 s on 8 vCPUs (AMD EPYC 9755)."]}